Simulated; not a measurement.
{"formula": "Ba3CuGa4", "space_group": "Pmmn", "property": "relaxed structure and formation energy", "method": {"name": "r²SCAN", "program": "dft", "known_error": "On alloys and other crystals with few anions or none in our tests, it missed measured formation enthalpies by 0.05 eV per atom and volumes by 1.5% on average. Its competing phases and elements may have used any of our builds. Put on one zero, their energies agreed within 0.13 meV per atom in nine of ten, but about one magnetic run in fifty ended in another state."}, "notes": ["A learned potential took the relaxation's first steps, and DFT finished it. No distortion of lower symmetry was looked for, except any that an order of spins or orbitals brings, so the crystal may be unstable against one.", "The hull is built from a list of measured and predicted phases of these elements, in the same method. Most of those were relaxed by a learned potential and then loosely by DFT, which in a few left the potential's cell as it was.", "In our tests the cohesive energies of 22 transition metals missed by 0.4 eV per atom on average, and a compound carries its elements' errors in proportion.", "The states at the Fermi level are averaged over about 0.1 eV.", "A label such as Ba1 counts that element's sites, in the structure's order.", "The formation energy is relative to bcc Ba, fcc Cu and α-Ga.", "Our list of phases has no other structure of this formula, so none was compared."], "structure": {"origin_choice": 2, "cell": {"a": 6.1, "b": 12.39, "c": 6.148}, "sites": [["Ba", "2a", 0.25, 0.25, 0.0346], ["Ba", "4e", 0.25, 0.5049, 0.6867], ["Cu", "2b", 0.25, 0.75, 0.8231], ["Ga", "4e", 0.25, 0.6402, 0.1791], ["Ga", "4f", 0.5195, 0.25, 0.5248]], "relaxed_in": "r²SCAN", "before_relaxation": {"source": "a calculated one from the Alexandria database", "space_group": "Pmmn", "origin_choice": 2, "cell": {"a": 6.079, "b": 12.521, "c": 6.273}, "sites": [["Ba", "2a", 0.25, 0.25, 0.0333], ["Ba", "4e", 0.25, 0.507, 0.6908], ["Cu", "2b", 0.25, 0.75, 0.8251], ["Ga", "4e", 0.25, 0.6389, 0.1808], ["Ga", "4f", 0.5131, 0.25, 0.5215]]}}, "values": {"formation_energy_eV_per_atom": -0.417, "energy_above_hull_meV_per_atom": 50, "cohesive_energy_eV_per_atom": 3.09, "band_gap_eV": 0.0, "states_at_fermi_level_per_eV_per_atom": 0.36, "unenhanced_sommerfeld_coefficient_mJ_per_K2_per_mol_of_atoms": 0.85, "density_g_per_cm3": 5.39, "volume_Å3_per_atom": 29.04, "magnetic_order": "none", "dimensions_of_bonding": 3, "is_polar": false, "nearest_neighbours_Å": {"Cu–Ga": 2.56, "Ba–Cu": 3.15}, "neighbours": {"Ba1": "2 Cu at 3.17 Å, 8 Ga (2 at 3.43, 2 at 3.54 and 4 at 3.59 Å) and 2 Ba at 3.81 Å", "Ba2": "1 Cu at 3.15 Å, 8 Ga at 3.46 to 3.70 Å and 3 Ba (1 at 3.81 and 2 at 3.82 Å)", "Cu": "4 Ga (2 at 2.56 and 2 at 2.58 Å) and 4 Ba (2 at 3.15 and 2 at 3.17 Å)", "Ga1": "1 Cu at 2.58 Å, 3 Ga (2 at 2.67 and 1 at 2.72 Å) and 6 Ba at 3.46 to 3.64 Å", "Ga2": "1 Cu at 2.56 Å, 4 Ga (2 at 2.67, 1 at 2.81 and 1 at 3.29 Å) and 6 Ba at 3.43 to 3.70 Å"}, "lowest_mixture_of_other_formulas": [{"formula": "BaCuGa", "space_group": "P2_13", "share_of_atoms": 0.375, "formation_energy_eV_per_atom": -0.341, "structure_is_from": "Alexandria"}, {"formula": "Ba5Ga6", "space_group": "P6_3/mcm", "share_of_atoms": 0.344, "formation_energy_eV_per_atom": -0.515, "structure_is_from": "the Materials Project"}, {"formula": "BaGa2", "space_group": "P6/mmm", "share_of_atoms": 0.281, "formation_energy_eV_per_atom": -0.577, "structure_is_from": "the Materials Project"}], "energy_above_that_mixture_meV_per_atom": 50}, "notes_on_the_results": {"notes": ["No moments survive from a start with parallel spins."]}, "run_times": {"relaxation_and_ground_state": ["The learned potential PET-MAD, first guess at the structure, which DFT may not use (16 atoms): 17 s on 4 vCPUs (AMD EPYC).", "r²SCAN single point, 2 runs (16 atoms): 17 s (64 k-points, light settings) and 61 s (24 k-points, spin-polarised) on 4 vCPUs.", "r²SCAN single point, 2 runs (16 atoms): 12 s (64 k-points, spin-polarised, light settings) and 13 s (196 k-points) on 16 vCPUs.", "r²SCAN relaxation (16 atoms, 100 k-points, 6 steps): 16 s on 16 vCPUs (AMD EPYC).", "r²SCAN single point with band energies (16 atoms, 100 k-points, bands at 110 k-points): 37 s on 16 vCPUs (Intel Xeon).", "Together these used 27 vCPU-minutes."]}}